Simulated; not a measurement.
{"formula": "CuCoS2", "space_group": "R-3m", "property": "band gap", "method": {"name": "HSE06, without phonons or spin–orbit coupling, but for the values that name the coupling", "program": "dft", "known_error": "In our tests on eight compounds of Cr, Fe, Co or Ni without moments, HSE06's gap was always wider than the measured one, by 0.5 to 2.3 eV, about as much as it lay above plain r²SCAN's."}, "notes": ["If this gap lies between the filled and the empty d levels of Co, HSE06 may overstate it, since in pyrite it sets such levels over 1 eV farther apart than GW does (Zhang and Jiang, 2021, Front. Chem. 9, 747972).", "HSE06's band edges were sought on its k-mesh, at points where the ground state's bands lie at or near their edges, and where its own levels pointed to a narrower gap. So a place that symmetry doesn't fix is usually taken from those bands, and is only rough.", "Coordinates of k are in the reciprocal axes of the conventional cell."], "structure": {"cell": {"a": 3.357, "c": 19.747}, "sites": [["Cu", "3a", 0, 0, 0], ["Co", "3b", 0, 0, 0.5], ["S", "6c", 0, 0, 0.1083]], "relaxed_in": "r²SCAN", "starting_structure": "a calculated one from the Alexandria database"}, "values": {"band_gap_eV": 1.32, "gap_type": "indirect", "valence_top_at": "zone-boundary point k = (0, 0, 1.5)", "conduction_bottom_at": "near k = (0, 0.3, 0.89)", "least_direct_gap_eV": 2.53, "least_direct_gap_at": "near k = (0, 0.25, 1.25)", "band_gap_with_spin_orbit_eV": 1.27}, "ground_state": {"method": "r²SCAN", "program": "dft", "energy_above_hull_meV_per_atom": 60, "band_gap_eV": 0.56, "magnetic_order": "none"}, "notes_on_the_results": {"notes": ["The gap with spin–orbit coupling is HSE06's, less the 0.05 eV that the coupling takes from the gap in r²SCAN on this structure."]}, "run_times": {"this_property": ["HSE06 single point with band energies (4 atoms, 256 k-points, bands at 3 k-points): 13 s on 16 vCPUs (AMD EPYC).", "r²SCAN+SOC single point with band energies (4 atoms, 256 k-points, with a search for the band edges over many further k-points): 12 s on 4 vCPUs (AMD EPYC).", "Together these used 4.3 vCPU-minutes.", "Of these, the runs added for a study of the band edges with spin–orbit coupling (methods run: r²SCAN+SOC) used 48 vCPU-seconds.", "A calculation may also rest on runs that weren't added for it."]}}